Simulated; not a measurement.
{"formula": "MgZn2S3", "space_group": "Imm2", "property": "point defect", "of": {"defect": "interstitial H"}, "method": {"name": "DD-RSH-CAM supercell at one k-point, with the atoms held where r²SCAN left them after a search in PBEsol, and corrected for its size", "program": "VASP 6.6.1, with our DFT code for the band gap and the permittivities, and pydefect 0.10.1 for the correction", "known_error": "Hydrogen's levels were 0.13 eV from measured ones on average in eight semiconductors, though in wide gaps it came out deep where a shallow state is also seen."}, "notes": ["Charges from +1 to −1 were calculated, in a supercell of 48 atoms whose images lie 9.5 Å apart. There, at one mean-value k-point, away from Γ, VASP relaxed twelve defect structures with PBEsol, and then, with r²SCAN, the best at each charge that the defect held. A relaxation stops, often at its first step in the second functional, once it is predicted to gain under 4 meV more in the first or 8 meV in the second, and that gain is counted. One that runs out of steps may have up to 50 meV left. The size correction (after Kumagai and Oba) uses a static permittivity of 7.7 to 7.9 by axis.", "Only its likeliest places were calculated, so a lower one may have been missed. Only the nearest neighbours are listed, so longer bonds may be left out.", "The remaining notes are on the crystal's structure and ground state.", "The gap in r²SCAN is typically 20 to 30% too narrow, by our tests."], "caution": "Some of these results are doubtful; see the notes after them.", "values": {"host_band_gap_eV": 4.52, "stable_charges": [1, -1], "transition_levels": [{"charges": "+1/-1", "above_valence_band_eV": 2.73, "below_conduction_band_eV": 1.79}]}, "structure": {"cell": {"a": 3.869, "b": 11.63, "c": 5.489}, "sites": [["Mg", "2a", 0, 0, 0], ["Zn", "4d", 0, 0.3315, 0.001], ["S", "2b", 0, 0.5, 0.2335], ["S", "4d", 0, 0.1716, 0.2585]], "relaxed_in": "r²SCAN", "starting_structure": "a calculated one from the Alexandria database"}, "ground_state": {"method": "r²SCAN", "program": "our DFT code", "energy_above_hull_meV_per_atom": 21, "magnetic_order": "none"}, "notes_on_the_results": {"notes": ["VASP then ran DD-RSH-CAM on three of the defect's structures and on the perfect cell, with the atoms held. Those are the states that were stable in r²SCAN or might become so, and the hybrid hasn't tested any other charge. The valence-band top is the perfect cell's highest level, moved by r²SCAN's step from its k-point to the true top, and the gap of 4.5 eV is DD-RSH-CAM's by our DFT code. DD-RSH-CAM's share of exact exchange falls from 100% at short range to 21% at long range, which is the inverse of the crystal's electronic permittivity, and is half way between at 0.4 Å.", "As the Fermi level rises through the gap, the defect's charge goes from +1 to −1. (+1/−1) lies 2.73 eV above the valence-band top and 1.79 eV below the conduction-band bottom. It takes more than one electron at once (negative U), and there the charge 0 lies 0.73 eV higher.", "Counting from the valence-band top, the study from r²SCAN's energies, in HSE06's gap of 3.7 eV, has (+1/−1) at 2.12 eV. That puts (+1/−1) 1.57 eV below HSE06's conduction-band bottom.", "At a charge of +1, it has 1 S at 1.35 Å, and one Zn atom has moved 0.7 Å away from it. At a charge of −1, it has 1 Zn at 1.84 Å and 2 Mg at 1.96 Å.", "Another form of this crystal is 4 meV per atom lower, so this one may be unstable to a distortion that this supercell can't hold."]}, "run_times": {"this_property": ["Our DFT code, r²SCAN DFPT permittivity and Born charges with their ground state (6 atoms, 72 k-points, further k-points of its own for the field's response): 30 s on 4 vCPUs (AMD EPYC).", "Our DFT code, RPA@r²SCAN dielectric matrix at one q-point with its ground state (6 atoms, 9 k-points, 1,108 empty bands, 150 eV screening cutoff): 28 s on 16 vCPUs (AMD EPYC).", "Our DFT code, DD-RSH-CAM single point (6 atoms, 48 k-points): 23 s on 16 vCPUs (AMD EPYC).", "Our DFT code, r²SCAN single point (6 atoms, 72 k-points): 8 s on 4 vCPUs (AMD EPYC).", "Our DFT code, HSE06 single point (6 atoms, 48 k-points): 18 s on 16 vCPUs (AMD EPYC).", "Our DFT code, r²SCAN single point with band energies (6 atoms, 144 k-points, bands at 4 k-points): 8 s on 4 vCPUs (AMD EPYC).", "Our DFT code, r²SCAN DFPT Γ-point phonons, permittivity and Born charges with their ground state (6 atoms, 72 k-points, further k-points of its own for the field's response): 30 s on 4 vCPUs (AMD EPYC).", "pydefect, finite-size charge corrections, 14 runs: 2 to 3 s each on 4 vCPUs, summing to 31 s.", "Its runs, timed or not, include those on the perfect crystal, and the semilocal search for the defect's structures."]}}